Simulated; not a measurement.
{"formula": "Mg3Cr2O8", "space_group": "C222_1", "property": "relaxed structure and formation energy", "method": {"name": "r²SCAN+U (U = 1 eV on Cr)", "program": "dft", "known_error": "On oxides and halides with a U in our tests, it missed measured formation enthalpies by 0.03 eV per atom and volumes by 1% on average. Its competing phases and elements may have used any of our builds. Put on one zero, their energies agreed within 0.13 meV per atom in nine of ten, but about one magnetic run in fifty ended in another state."}, "notes": ["A learned potential took the relaxation's first steps, and DFT finished it. No distortion of lower symmetry was looked for, except any that an order of spins or orbitals brings, so the crystal may be unstable against one.", "The hull is built from a list of measured and predicted phases of these elements, in the same method. Most of those were relaxed by a learned potential and then loosely by DFT, which in a few left the potential's cell as it was.", "The energies of the metals with a U, and of O₂, F₂ and Cl₂, each have a shift that is fitted to measured formation enthalpies.", "A label such as Mg1 counts that element's sites, in the structure's order.", "The crystal's structure is within 0.1 Å of space group Cmce.", "The formation energy is relative to hcp Mg, Cr's fitted energy and O₂'s fitted energy.", "Our list of phases has no other structure of this formula, so none was compared.", "r²SCAN+U can choose the wrong magnetic order, or give one to a crystal that really has none.", "With a U, an order of the d orbitals can distort a crystal far more than it really does."], "caution": "Some of these results are doubtful; see the notes after them.", "values": {"formation_energy_eV_per_atom": -2.367, "energy_above_hull_meV_per_atom": 85, "band_gap_eV": 0.44, "gap_is_direct": false, "least_direct_gap_eV": 0.46, "density_g_per_cm3": 3.58, "volume_Å3_per_atom": 10.87, "magnetic_order": "ferromagnetic", "kind_of_order_is_decided_in_this_method": true, "net_moment_μB_per_formula_unit": 2.0, "dimensions_of_bonding": 3, "is_polar": false, "nearest_neighbours_Å": {"Cr–O": 1.68, "Mg–O": 2.01}, "neighbours": {"Mg1, Mg2 and Mg3": "6 O at 2.01 to 2.15 Å [MgO₆ octahedron, angles 77 to 102°]", "Cr": "4 O at 1.68 to 1.78 Å [CrO₄ tetrahedron]", "O1, O2 and O3": "1 Cr at 1.68 to 1.70 Å and 2 Mg at 2.01 to 2.12 Å", "O4": "1 Cr at 1.78 Å and 3 Mg (1 at 2.04, 1 at 2.12 and 1 at 2.15 Å)"}, "shortest_distances_of_other_pairs_Å": {"Mg–Mg": 2.98, "Mg–Cr": 3.31, "Cr–Cr": 3.39}, "lowest_mixture_of_other_formulas": [{"formula": "MgCrO4", "space_group": "Cmcm", "share_of_atoms": 0.615, "formation_energy_eV_per_atom": -2.205, "structure_is_from": "the Materials Project"}, {"formula": "MgO", "space_group": "Fm-3m", "share_of_atoms": 0.205, "formation_energy_eV_per_atom": -3.047, "structure_is_from": "the Materials Project"}, {"formula": "MgCr2O4", "space_group": "Fd-3m", "share_of_atoms": 0.179, "formation_energy_eV_per_atom": -2.621, "structure_is_from": "the Materials Project"}], "energy_above_that_mixture_meV_per_atom": 85}, "structure": {"cell": {"a": 6.042, "b": 11.382, "c": 8.222}, "sites": [["Mg", "4a", 0.2454, 0, 0], ["Mg", "4b", 0, 0.1376, 0.25], ["Mg", "4b", 0, 0.6334, 0.25], ["Cr", "8c", 0.2492, 0.3788, 0.1202], ["O", "8c", 0.0205, 0.3841, 0.0045], ["O", "8c", 0.0221, 0.1185, 0.5016], ["O", "8c", 0.2448, 0.2484, 0.7276], ["O", "8c", 0.2494, 0.0027, 0.2479]], "relaxed_in": "r²SCAN+U (U = 1 eV on Cr)", "before_relaxation": {"source": "a guess, made by putting other elements into another crystal's structure, and relaxing or resizing it with learned potentials", "space_group": "Cmce", "cell": {"a": 6.021, "b": 11.374, "c": 8.249}, "sites": [["Mg", "4a", 0, 0, 0], ["Mg", "8e", 0.25, 0.1367, 0.25], ["Cr", "8f", 0, 0.1198, 0.6191], ["O", "8f", 0, 0.0034, 0.2482], ["O", "8f", 0, 0.2471, 0.7263], ["O", "16g", 0.2301, 0.1178, 0.5019]]}}, "notes_on_the_results": {"notes": ["The crystal's relaxation began in space group Cmce with 26 atoms in the primitive cell, and didn't keep that symmetry.", "Through its 6 O, each Mg shares edges with 4 Mg, and corners with 6 Cr. Through its 4 O, Cr shares corners with 9 Mg.", "Occupations of the d shells' natural orbitals, out of 1 for each spin, with U = 1 eV on Cr: Cr, majority 0.94, 0.50, 0.42, 0.41, 0.37 and minority 0.37, 0.36, 0.34, 0.30, 0.25.", "The electrons with a U may settle in several states, and this is the lowest that a search found in this cell. The orbitals with a U have less symmetry than the starting structure, and the atoms were free to follow.", "The band gap is indirect, from a point near k = (0.36, 0.96, 0.23) to the zone-boundary point k = (0.5, 0.5, 0). Both edges of the gap belong to the majority spin. The least direct gap within one spin lies at the zone-boundary point k = (0.5, 0.5, 0). Here k is in the reciprocal axes of the conventional cell.", "In our tests on oxides of tetravalent or pentavalent Cr, so narrow a gap in r²SCAN with a U was typically a quarter of HSE06's. So it may be several times too narrow, though the only one that we could set against measurement was too wide."]}, "run_times": {"relaxation_and_ground_state": ["The learned potential PET-OMat, first guess at the structure, which DFT may not use (26 atoms): 11 s on 4 vCPUs (AMD EPYC).", "r²SCAN+U single point, 9 runs (26 atoms): from 17 s (3×3×3 k-mesh, spin-polarised, light settings) to 71 s (45 k-points, spin-polarised) on 4 vCPUs (AMD EPYC), summing to 4.4 min.", "r²SCAN+U single point, 19 runs (spin-polarised): from 17 s (26 atoms, 72 k-points, light settings) to 45 s (52 atoms, 48 k-points, light settings) on 16 vCPUs (AMD EPYC), summing to 8.4 min.", "r²SCAN+U search for the lowest filling of the orbitals, 3 runs (26 atoms, 12 k-points, spin-polarised, light settings): 22 s to 6.8 min each on 4 vCPUs (AMD EPYC), summing to 11 min.", "r²SCAN+U relaxation, 5 runs (spin-polarised): from 25 s (26 atoms, 72 k-points, 3 steps) to 66 s (52 atoms, 72 k-points, 3 steps) on 16 vCPUs (AMD EPYC), summing to 3.1 min.", "r²SCAN+U single point with band energies, 2 runs (26 atoms, 144 k-points, spin-polarised): 39 s (bands at 16 k-points) and 50 s (bands at 109 k-points) on 16 vCPUs (AMD EPYC).", "Together these used 4.5 vCPU-hours."]}}